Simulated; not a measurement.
{"formula": "EuMn2As2", "space_group": "P-3m1", "property": "surface energy and work function", "of": {"face": "(0 0 0 1)", "terminations": ["Mn, with As at 0.82 Å and Eu at 2.66 Å beneath it as cut", "Mn, with As at 0.83 Å and Eu at 2.72 Å beneath it as cut"]}, "method": {"name": "r²SCAN on a slab", "program": "dft", "known_error": "In our r²SCAN tests on four faces of Fe and Ni, work functions were 0.25 to 1.0 eV too low, and Fe's mean surface energy matched measurement; other magnets' are untested."}, "notes": ["The slab was started in the crystal's magnetic order, and no other was tried at the face.", "The surface stress is rough: in our test on one face of a metal, it went from 0.8 to 1.9 N/m with the mesh and the thickness.", "The moments are sizes, for each element's outermost atoms, however deep those lie. Each is within a sphere whose radius is about 0.4 of its atom's shortest bond, so a change in that bond at the face changes the value by that alone.", "The slab's two sides differ, so its energy and stress are their means, and any pair of numbers is in the order of the terminations.", "The slab is bare and stoichiometric. A learned potential (PET-OMat) chose its cut and starting positions, from which r²SCAN relaxed it, with its middle held. A reconstruction may have been missed, and no other thickness was tried.", "The remaining notes are on the crystal's structure and ground state.", "r²SCAN can make the volume of a compound of divalent Eu 5% too small.", "r²SCAN can give a metal moments that are too large, or that the real one lacks, and can choose the wrong order.", "r²SCAN's large moments on Mn made several metals' volumes over 5% too large in our tests."], "caution": "The crystal's structure or ground state is in some doubt; see the notes after the results.", "values": {"mean_surface_energy_J_per_m2": 1.06, "work_function_eV": [3.26, 3.08], "mean_tensile_surface_stress_averaged_over_directions_N_per_m": -0.2, "outer_atoms_move_out_from_slab_middle_A": [{"Mn": -0.2}, {"Mn": -0.18}], "moment_within_spheres_of_topmost_atoms_μB": [{"Mn": 4.25, "Eu": 6.78}, {"Mn": 4.29, "Eu": 6.8}], "their_moment_within_spheres_in_the_crystal_μB": [{"Mn": 4.02, "Eu": 6.8}, {"Mn": 4.03, "Eu": 6.8}]}, "structure": {"cell": {"a": 4.256, "c": 7.079}, "sites": [["Eu", "1a", 0, 0, 0], ["Mn", "2d", "1/3", "2/3", 0.3804], ["As", "2d", "1/3", "2/3", 0.7361]], "relaxed_in": "r²SCAN", "starting_structure": "a measured one from the Crystallography Open Database", "slab": {"atoms": 10, "thickness_A": 14.2, "surface_cell": {"a": 4.26, "b": 4.26, "gamma": 120.0}}}, "ground_state": {"method": "r²SCAN", "program": "dft", "energy_above_hull_meV_per_atom": 0, "magnetic_order": "ferrimagnetic", "kind_of_order_is_decided_in_this_method": false}, "notes_on_the_results": {"notes": ["The cut breaks 19.1 Mn–Mn (2.98 Å) and 12.7 Mn–As (2.51 to 2.53 Å) bonds per nm², for the two new faces together.", "The remaining notes are on the crystal's structure and ground state.", "The magnetic order is undecided, since the lowest states are too close to rank with confidence.", "In its magnetic order, a distortion shifts atoms by up to 0.02 Å, which is averaged out in the structure that is given.", "r²SCAN puts europium's filled 4f states too high, which often closes a gap, and then makes its magnetic order unreliable. In that functional the crystal's electrons nearly fill whole bands, so the real one may well be a semiconductor."]}, "run_times": {"this_property": ["The learned potential PET-OMat, first guess at the structure, which DFT may not use (5 atoms): 10 s on 4 vCPUs (AMD EPYC).", "The learned potential PET-OMat, screening and relaxations of candidate slabs, 3 runs (at most 96 atoms): from 47 s (1 face) to 4.5 min (12 faces) on 16 vCPUs, summing to 6.1 min.", "r²SCAN relaxation in a fixed cell, 4 runs (spin-polarised, cell with vacuum): from 15 s (10 atoms, 81 k-points, 5 steps) to 7.7 min (40 atoms, 20 k-points, 17 steps) on 16 vCPUs (AMD EPYC), summing to 13 min.", "r²SCAN single point, 8 runs (spin-polarised): from 16 s (5 atoms, 1,690 k-points) to 4.0 min (40 atoms, 42 k-points, cell with vacuum) on 16 vCPUs, summing to 12 min.", "Together these used 8.2 vCPU-hours.", "These runs were for 4 cuts of its faces together."]}}